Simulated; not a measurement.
{"formula": "Mg2Al7", "space_group": "P-31m", "property": "Bader charges", "method": {"name": "r²SCAN, with Bader's analysis of the density", "program": "our DFT code", "known_error": "In our tests on over 100 crystals, our DFT code's and VASP's mean charges of an element differed by 0.01 e in the median, and by about 0.3 e at most, in perchlorates, where our DFT code's match a calculation with all the electrons."}, "notes": ["Sites are numbered by element in the order of the structure's list, and are given only where an element's atoms differ by 0.05 e or more.", "A Bader charge is not an oxidation state: in a salt it's usually smaller, and in an alloy it also counts how the atoms share the space.", "Our own script averages the atoms' charges, and gives any maximum of the density on a bond between two like atoms of a non-metal or metalloid to those atoms.", "Electrons between the atoms, as in an electride, count as an atom's unless the density has a maximum there."], "values": {"mean_charges_e": {"Mg": 1.5, "Al": -0.43}, "charges_of_unlike_sites_e": {"Al1": -1.2, "Al2": -0.3}, "mean_basin_volumes_Å3": {"Mg": 6.3, "Al": 20.4}}, "structure": {"cell": {"a": 5.027, "c": 7.106}, "sites": [["Mg", "2c", "1/3", "2/3", 0], ["Al", "1a", 0, 0, 0], ["Al", "6k", 0.329, 0, 0.3404]], "relaxed_in": "r²SCAN", "starting_structure": "a calculated one from the Alexandria database"}, "ground_state": {"method": "r²SCAN", "program": "our DFT code", "energy_above_hull_meV_per_atom": 38, "magnetic_order": "none"}, "run_times": {"this_property": ["Our DFT code, r²SCAN single point with Bader charges (9 atoms, 700 k-points): 12 s on 4 vCPUs (AMD EPYC)."]}}